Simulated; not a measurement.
{"formula": "TiWZn", "space_group": "P4/nmm", "property": "Bader charges", "method": {"name": "r²SCAN, with Bader's analysis of the density", "program": "our DFT code", "known_error": "In our tests on over 100 crystals, our DFT code's and VASP's mean charges of an element differed by 0.01 e in the median, and by about 0.3 e at most, in perchlorates, where our DFT code's match a calculation with all the electrons."}, "notes": ["A Bader charge is not an oxidation state: in a salt it's usually smaller, and in an alloy it also counts how the atoms share the space.", "Our own script averages the atoms' charges, and gives any maximum of the density on a bond between two like atoms of a non-metal or metalloid to those atoms.", "Electrons between the atoms, as in an electride, count as an atom's unless the density has a maximum there.", "The values leave out spin–orbit coupling."], "structure": {"origin_choice": 2, "cell": {"a": 3.138, "c": 9.548}, "sites": [["Ti", "2c", 0.25, 0.25, 0.2458], ["W", "2c", 0.25, 0.25, 0.9192], ["Zn", "2c", 0.25, 0.25, 0.572]], "relaxed_in": "r²SCAN", "starting_structure": "a calculated one from the Alexandria database"}, "values": {"mean_charges_e": {"Ti": 1.19, "W": -0.7, "Zn": -0.49}, "mean_basin_volumes_Å3": {"Ti": 10.9, "W": 19.2, "Zn": 16.9}}, "ground_state": {"method": "r²SCAN", "program": "our DFT code", "energy_above_hull_meV_per_atom": 135, "magnetic_order": "none"}, "run_times": {"this_property": ["Our DFT code, r²SCAN single point with Bader charges (6 atoms, 968 k-points): 29 s on 4 vCPUs (Intel Xeon)."]}}